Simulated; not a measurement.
{"film": "amorphous InGaZnO₄ of low density (5.24 g/cm³)", "defect": "one added H", "method": "Plane-wave PAW DFT in VASP 6.6.1, with the potentials In_d, Ga_d_GW, Zn, O and H, at 450 eV, in a periodic amorphous cell of about 72 metal atoms, made self-consistent at the one k-point (¼, ¼, ¼). Each run begins with a rough one in PBEsol, which in a charged cell gives a BRMIX warning, as it starts from neutral atoms. Every run is a single point at a structure that r²SCAN relaxed in our DFT code, in a cell that a learned potential had quenched. A defect's structure is a minimum from a search about one site. It needn't be the lowest there, nor its charge the stable one. The cell has one defect for about 100 O, and a uniform background cancels any charge. Its O are matched to the perfect film's by the least movement, which also names any vacant site, and a distance from the defect is from the nearest of that site and its H. r²SCAN and LAK are meta-GGAs, and HSE06 is a screened hybrid. A quadrupole coupling, as NMR sees it, is C_Q = eQV_zz/h, where V_zz is the largest principal value in size of the electric field gradient at the nucleus, with the atoms at rest and no spin. η is that tensor's asymmetry, from 0 to 1, and near 1 the sign of C_Q means little. Q is 2.85783 for ²H, −25.58 for ¹⁷O, 772 for ¹¹⁵In, 107 for ⁷¹Ga and 122 for ⁶⁷Zn, in mb (Pyykkö, Mol. Phys. 116, 1328, 2018), the last good to 8%. The cores are frozen, so their polarisation is left out. The atoms described are any H, any hydroxyl's O, the nearest metal to any H on metal and, where electrons are trapped, the nearby metal or pair of metals whose spheres gain most s electrons in r²SCAN. Beside an H, those must also match the metals that hold the electrons in our DFT code. If that leaves no O or no metal, the most changed one is added, which is that within 4 Å whose 1s level the defect moves most, up or down. In, Ga and Zn count as bonded to O within 2.65, 2.35 and 2.5 Å, and to H within 2.45, 2.2 and 2.25, and H to O within 1.3.", "film's_making": "The film is modelled by 8 cubic, periodic and stoichiometric cells of 168 atoms, with no surface and no hydrogen of their own. A learned potential cooled each from a melt, at 10 K/ps from 1,900 to 700 K, in a swollen box that it then released, which left it less dense, with wider voids. r²SCAN relaxed the cells to zero pressure, though a cube keeps a shear stress of about 1 GPa, and aged them: it put a vacancy (neutral, and +2) or a proton at each O, or a hydride beside each metal atom, relaxed, undid that and relaxed again, and kept any form that was over 0.04 eV lower with no O–O or metal–metal bond. A wider search can still find lower ones. A sputtered or ALD film isn't made so, and its structure may differ.", "known_errors": "Against PySCF's r²SCAN with all electrons in 11 small molecules, the gradients at In, Ga and Zn were on average 10 to 12% too small with the usual potentials, and 2 to 4% with semicore ones, which free the next s and p shells. With either they were about 4% too small at O, and 3% too large at H. In four cells of amorphous InGaZnO₄, semicore potentials raised In's by 10%, Ga's by 9% and Zn's by 4%. No value here is corrected for that. In five defects' cells with the usual potentials, a cutoff of 600 eV or four k-points moved an element's in r²SCAN by under 1% on average. No larger cell was tried, and no second code has repeated a film.", "lab_check": "Against seven measured couplings of Zn, Ga and O in crystalline oxides and hydroxides, r²SCAN's median miss was 20%, which misses our bar of 15%, LAK's 20% and HSE06's 18%. r²SCAN's were 20 to 26% too small at three Ga, 43% at the one Zn, and up to 17% too large at three O. With semicore potentials, which we tried afterwards, its median miss was 18%. We found none at In or H, or in a film.", "series": "Quadrupole couplings: added H atoms in amorphous InGaZnO₄ of low density (5.24 g/cm³)", "cell": {"name": "cell 8, site 75", "atoms_with_no_defect": "In24 Ga24 Zn24 O96", "side_Å": 13.34, "film's_density_g/cm³": 5.24}, "charge": "−1", "hydrogen_is": "H on metal", "atoms_within_4_Å_of_the_defect_or_described_below,_by_their_numbers_in_this_cell,_xyz_in_Å": "H 168: 0.00 0.00 0.00; In 17: -0.97 -1.45 0.12; O 151: 0.78 0.17 -2.46; Ga 28: 0.31 1.87 -1.95; O 75: 0.89 2.57 -0.33; O 136: -0.40 -1.50 2.28; O 121: -2.79 -0.26 0.68; O 163: -1.47 2.14 -1.42; Zn 61: -2.67 0.51 -1.29; O 129: 0.05 -2.79 -1.22; O 103: -1.95 -1.09 -2.11; Zn 71: -0.93 3.10 0.36; O 112: 2.91 -1.51 -1.00; Ga 25: 2.43 2.38 0.58; In 12: -0.11 -1.75 -3.06; O 146: -1.76 2.43 2.00; Ga 30: 2.52 -0.50 -2.54; O 76: 3.47 1.12 -0.37; O 109: 2.16 1.89 2.30; Ga 44: -2.93 1.04 2.02; Ga 26: 0.99 -2.66 2.64; Ga 35: 3.91 -0.55 0.22; In 15: 1.96 -3.37 -0.72", "about_this_form": ["This form came from a search for H on metal, which usually isn't the lowest at this charge: in r²SCAN a hydroxyl beside a metal–metal bond is often lower."], "nuclei": [{"nucleus": "²H of atom 168", "is": "an H on metal", "neighbours_(and_how_many_O_each_metal_has)": "In at 1.75 Å (5 O); nearest O at 2.59 and 2.74 Å", "C_Q_MHz": {"r²SCAN": 0.057, "LAK": 0.06, "HSE06": 0.057}, "η": {"r²SCAN": 0.06, "LAK": 0.06, "HSE06": 0.06}}, {"nucleus": "¹⁷O of atom 136", "is": "the most changed O within 4 Å", "neighbours_(and_how_many_O_each_metal_has)": "Ga at 1.85 Å (4 O), Ga at 1.88 Å (4 O), In at 2.23 Å (5 O)", "from_the_defect_Å": 2.75, "in_the_perfect_film": "Ga at 1.86 Å (4 O), Ga at 1.93 Å (4 O), In at 2.17 Å (5 O)", "moved_from_there_Å": 0.14, "in_the_perfect_film_in_r²SCAN": {"C_Q_MHz": 5.56, "η": 0.21}, "C_Q_MHz": {"r²SCAN": 5.57, "LAK": 5.29, "HSE06": 5.71}, "η": {"r²SCAN": 0.64, "LAK": 0.66, "HSE06": 0.63}}, {"nucleus": "¹¹⁵In of atom 17", "is": "the nearest metal to an H on metal", "neighbours": "O at 2.15, 2.23, 2.25, 2.30 and 2.47 Å; H at 1.75 Å; nearest metal Zn at 2.96 Å", "from_the_defect_Å": 1.75, "in_the_perfect_film": "O at 2.04, 2.07, 2.17, 2.18 and 2.34 Å; nearest metal Zn at 3.04 Å", "moved_from_there_Å": 0.22, "in_the_perfect_film_in_r²SCAN": {"C_Q_MHz": -324, "η": 0.53}, "C_Q_MHz": {"r²SCAN": -315, "LAK": -313, "HSE06": -332}, "η": {"r²SCAN": 0.95, "LAK": 0.95, "HSE06": 0.93}}], "other_atoms_within_4_Å": {"columns": "the atom (and its neighbours), its distance from the defect in Å, C_Q in MHz in the perfect film in r²SCAN, the same here in r²SCAN, LAK and HSE06, and η here in r²SCAN", "rows": ["O 151 (InGa2) 2.59 5.10 6.13 5.75 6.34 0.34", "Ga 28 (4 O) 2.72 16.1 14.9 14.8 15.4 0.70", "O 75 (Ga2Zn) 2.74 5.33 5.62 5.24 5.77 0.53", "O 121 (In2GaZn, was InGaZn) 2.88 4.70 3.33 3.17 3.42 0.32", "O 163 (Ga2Zn2) 2.96 -2.88 -2.74 -2.55 -2.91 0.34", "Zn 61 (4 O) 3.01 -20.7 -22.6 -22.7 -23.5 0.10", "O 129 (In3) 3.05 5.19 4.36 3.96 4.60 0.26", "O 103 (In2Zn2) 3.07 -3.16 3.54 3.25 3.63 0.94", "Zn 71 (4 O) 3.26 20.9 20.5 20.8 20.8 0.73", "O 112 (InGa2) 3.43 5.82 5.82 5.35 6.07 0.28", "Ga 25 (4 O) 3.45 16.7 16.7 16.6 17.3 0.86", "In 12 (5 O, was 6 O) 3.53 222 -193 -189 -202 0.79", "O 146 (Ga2Zn) 3.60 6.11 6.61 6.15 6.79 0.11", "Ga 30 (4 O) 3.61 -6.8 -9.7 -9.9 -10.3 0.58", "O 76 (Ga2Zn) 3.67 4.67 4.89 4.62 5.03 0.71", "O 109 (GaZn2) 3.67 -4.33 -4.36 -4.07 -4.52 0.88", "Ga 44 (4 O) 3.71 -8.3 -12.8 -12.7 -13.3 0.78", "Ga 26 (4 O) 3.88 -12.5 -13.9 -13.8 -14.4 0.80", "Ga 35 (4 O) 3.96 16.5 17.1 17.1 17.7 0.27", "In 15 (4 O, was 5 O) 3.97 -161 -159 -157 -169 0.70"]}, "run_times": ["r²SCAN ground state, with core levels and field gradients, in VASP, 2 runs (168 to 169 atoms): 573 to 754 s each on 16 vCPUs (AMD EPYC).", "LAK ground state, with core levels and field gradients, in VASP (169 atoms): 1,143 s on 16 vCPUs (AMD EPYC).", "HSE06 ground state, with core levels and field gradients, in VASP (169 atoms): 3,871 s on 16 vCPUs (AMD EPYC)."]}